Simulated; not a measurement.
{"material": "amorphous SiO₂/largely crystalline HfO₂ with an oxide layer of 50% Ge and 50% Ho", "family": "dipole layers between amorphous silica and largely crystalline hafnia", "design": {"dopant": "Ho", "codopant": "Ge", "share": 50}, "added_cations_1e14_per_cm2": {"Ge": 3.63, "Ho": 3.63}, "method": "Learned potentials made this structure. NEP89 quenched the two films, and PET-MAD relaxed them, and then, with every mass set to 25 u, melted the middle of the stack at 5000 K, held it at 3200 K for 4.5 ps, cooled it to 1400 K in 9 ps and then to 100 K, and relaxed it. r²SCAN in our DFT code at 500 eV (PAW, Γ point, dipole correction) then relaxed it for up to 12 steps, towards 0.12 eV/Å. Atoms tagged 0 stayed where the potentials put them, and those tagged 2 moved as one body. The undoped stacks' and crystalline oxides' values were calculated beforehand in our DFT code, with the same PAW files. A threshold shift is the vacuum step of a blank, which is the same stack with a layer of HfO₂, less this stack's. The learned potential is poor for open 4f shells, so it melted Y in place of Ho, and only the DFT relaxation tells the two apart. There Ho is trivalent, with its 4f electrons held in the core, so their levels are left out of the gap.", "check_against_measurements": "This method missed its check: for six elements, differences between mean shifts were 0.32 V off, where 0.25 was allowed and predicting no change gives 0.44. That supports a large change's direction, and not its size. The other quantities are unchecked. No measured shift was compared for Ge. No measured shift was compared for Ho.", "limits": "There is no silicon channel, gate metal or fixed charge, and the layer was put at the interface by hand. The potentials have no explicit long-range electrostatics. PET-MAD's energies favour large dipoles more than r²SCAN's do, so it probably exaggerates differences between layers. The slab's free faces can set its gap. The melt's height is fixed by an assumed volume for each oxide, which the added thickness mostly repeats.", "note": "This is one small glass. Its step scatters from glass to glass by 0.6 to 1.2 V, depending on the layer, so only the mean of many is a prediction. A state's shares are as our DFT code divides it among the atoms, and another division would give other shares.", "caution": "Some of these results are doubtful; see the notes after them.", "zero_of_the_shifts": "The blank only adds HfO₂ to HfO₂, which should shift nothing, yet its vacuum step lies 0.26 ± 0.05 V from that of the stack with no layer, for an unknown cause. So the zero of these shifts is unsure by about that much, and those from the blank were mostly more negative than the measured ones. This layer's mean shift is negative from the blank and positive from the stack with no layer, so the calculation doesn't show which way it moves a threshold.", "threshold_shift_of_all_cells_V": {"mean": -0.225, "standard_error": 0.069, "cells": 126, "mean_from_the_stack_with_no_layer": 0.033}, "r2SCAN": {"vacuum_step_hafnia_less_silica_eV": -1.47, "slab_gap_eV": 4.016, "highest_filled_state_shares": {"O": 0.95, "Si": 0.0, "Hf": 0.02, "Ho": 0.02, "Ge": 0.01}, "lowest_empty_state_shares": {"O": 0.41, "Si": 0.0, "Hf": 0.59, "Ho": 0.0, "Ge": 0.0}, "threshold_shift_V": 0.055, "largest_force_left_eV_per_angstrom": 0.044, "dopants": {"Ge": {"effective_coordination_number": 4.44, "oxygen_bond_angstrom": 1.79, "share_of_its_oxygens_on_Si": 0.24, "share_of_its_oxygens_on_Hf": 0.59}, "Ho": {"effective_coordination_number": 5.01, "oxygen_bond_angstrom": 2.242, "share_of_its_oxygens_on_Si": 0.31, "share_of_its_oxygens_on_Hf": 0.5}}, "Si_O_Si_bridges": 44, "oxygens_on_one_Si": 8, "O_O_bonds": 0}, "structure_from_the_learned_potentials": {"cell_angstrom": [10.5, 10.5, 29.0], "elements": "O O O O O Si Si O Si Si Si O Si Si O O O Si O Si Si O O Si Si Si O O O O O Si O O O O O O O O Si O O O Si O O O O O O O O Si O O O Si Si O Si Si Si O Si O Si O O O O O Hf O O O Hf O Hf O O O O O O O Hf O O O Hf Hf O O O O Hf O O O O O O Hf Hf O Hf O Hf O O Hf O O Hf Hf O O Hf O Hf O Hf O Hf O Hf O O Hf O Hf O O Hf O O O O O O O Hf Hf O Ho O O O O Ge O O Ho O O Ho O Ge Ho Ge Ge O O O O", "tags": "1010110000001111001011010011000100110011101000010101110010110100101101102112222212121122122122212121111111122221112221122112111222121212212112111111111111111111111111", "positions_angstrom": [[8.671, 7.475, 10.776], [6.463, 9.793, 5.17], [7.585, 5.494, 12.294], [7.145, 3.904, 5.551], [4.756, 5.322, 12.277], [9.133, 0.896, 8.863], [5.062, 9.721, 6.008], [4.737, 3.018, 6.094], [2.286, 0.317, 6.088], [1.471, 7.931, 7.357], [6.609, 5.971, 8.443], [3.157, 4.156, 7.824], [1.341, 7.832, 10.632], [8.129, 5.934, 10.837], [1.245, 7.951, 9.015], [3.847, 3.958, 15.308], [5.326, 6.929, 8.069], [5.747, 4.28, 6.286], [10.076, 0.149, 13.356], [3.699, 2.698, 7.284], [8.29, 9.065, 10.641], [2.436, 3.932, 12.326], [3.79, 0.089, 5.452], [3.746, 4.304, 11.454], [8.681, 3.822, 6.119], [6.807, 9.943, 8.437], [9.309, 10.035, 9.772], [2.821, 8.378, 11.122], [4.597, 8.189, 5.898], [6.177, 4.528, 7.837], [0.676, 4.201, 8.463], [3.828, 1.891, 9.991], [8.748, 3.639, 7.739], [8.982, 10.395, 5.231], [1.031, 6.345, 11.24], [6.739, 5.902, 10.012], [1.889, 9.407, 6.799], [8.011, 6.479, 7.722], [9.637, 2.242, 9.66], [7.505, 0.924, 8.654], [2.188, 4.039, 9.1], [4.516, 2.015, 8.503], [1.014, 3.352, 15.538], [9.978, 0.842, 7.447], [9.97, 1.032, 5.831], [5.452, 10.163, 7.547], [8.366, 7.775, 5.408], [10.202, 4.213, 12.824], [2.732, 6.909, 7.104], [0.332, 8.841, 11.463], [0.962, 0.732, 5.224], [2.315, 2.523, 9.749], [4.544, 2.956, 11.02], [0.715, 9.573, 12.868], [9.45, 2.54, 5.472], [2.49, 1.681, 6.961], [4.344, 9.29, 12.931], [7.912, 9.303, 5.749], [3.361, 9.819, 11.81], [6.849, 9.119, 9.82], [9.066, 6.73, 6.463], [6.214, 5.438, 13.159], [4.341, 6.862, 6.759], [4.889, 5.607, 5.854], [8.387, 10.451, 13.473], [9.337, 5.275, 5.781], [9.682, 3.763, 9.047], [5.884, 2.593, 16.607], [0.046, 7.358, 6.793], [3.032, 5.006, 10.138], [9.147, 4.87, 10.122], [7.828, 9.237, 7.383], [9.604, 9.488, 22.29], [1.657, 6.217, 19.602], [5.999, 9.707, 16.558], [0.217, 0.738, 22.01], [6.936, 7.738, 23.381], [5.785, 2.488, 23.82], [4.345, 2.486, 22.301], [2.976, 9.48, 23.763], [6.775, 7.668, 18.021], [0.532, 5.988, 23.826], [1.834, 5.903, 13.914], [5.785, 5.991, 23.82], [4.154, 2.525, 20.121], [1.596, 2.684, 19.714], [6.937, 4.239, 23.386], [2.975, 5.983, 23.774], [1.667, 9.356, 19.296], [0.218, 4.236, 22.014], [9.602, 2.488, 22.293], [2.926, 7.835, 19.752], [2.939, 0.736, 21.815], [5.465, 4.236, 22.004], [2.976, 2.478, 23.779], [4.14, 5.935, 20.174], [9.603, 5.988, 22.289], [9.61, 7.745, 18.249], [0.533, 2.485, 23.83], [6.456, 3.704, 18.967], [9.408, 9.55, 20.144], [4.28, 7.699, 18.303], [6.11, 5.504, 16.601], [5.462, 9.458, 18.423], [0.14, 5.985, 18.327], [4.182, 4.164, 18.148], [10.46, 9.72, 18.17], [5.466, 7.734, 21.995], [4.348, 5.984, 22.3], [2.942, 7.724, 21.814], [8.224, 2.492, 23.758], [8.097, 7.727, 19.647], [0.824, 6.59, 16.449], [8.707, 0.207, 17.913], [1.685, 7.733, 23.4], [1.683, 4.233, 23.406], [8.193, 4.238, 21.801], [0.971, 0.998, 18.017], [2.585, 0.908, 19.536], [8.192, 0.742, 21.801], [6.933, 0.739, 23.384], [9.447, 5.972, 20.136], [0.302, 2.804, 17.337], [8.224, 9.489, 23.751], [2.773, 4.275, 19.613], [8.975, 2.41, 20.108], [7.991, 0.612, 19.738], [2.94, 4.226, 21.822], [0.534, 9.486, 23.827], [4.35, 9.484, 22.292], [3.906, 1.089, 18.08], [1.685, 0.734, 23.402], [6.307, 1.052, 18.71], [0.221, 7.739, 22.006], [8.185, 4.253, 19.71], [5.785, 9.488, 23.814], [8.225, 5.992, 23.753], [6.968, 6.003, 19.87], [8.195, 7.736, 21.798], [4.073, 9.592, 20.133], [9.274, 2.222, 16.191], [5.463, 0.738, 21.999], [2.333, 5.138, 15.778], [5.501, 5.907, 18.514], [1.603, 4.505, 17.756], [9.986, 2.526, 14.133], [2.032, 10.462, 12.563], [5.926, 6.833, 13.928], [9.503, 4.305, 18.119], [7.93, 9.628, 14.762], [0.029, 7.828, 15.427], [7.996, 9.725, 12.085], [6.381, 4.18, 14.172], [3.707, 7.322, 13.699], [0.225, 9.317, 16.29], [6.854, 9.36, 19.904], [7.403, 0.927, 16.166], [8.977, 7.145, 15.208], [5.51, 4.088, 15.722], [6.98, 7.779, 15.705], [5.151, 2.484, 18.434], [1.112, 5.115, 12.533], [7.991, 1.472, 13.834], [3.821, 0.408, 10.658], [3.534, 6.701, 15.68], [0.964, 8.388, 13.961]]}, "structure_after_r2SCAN": {"cell_angstrom": [10.5, 10.5, 29.0], "elements": "O O O O O Si Si O Si Si Si O Si Si O O O Si O Si Si O O Si Si Si O O O O O Si O O O O O O O O Si O O O Si O O O O O O O O Si O O O Si Si O Si Si Si O Si O Si O O O O O Hf O O O Hf O Hf O O O O O O O Hf O O O Hf Hf O O O O Hf O O O O O O Hf Hf O Hf O Hf O O Hf O O Hf Hf O O Hf O Hf O Hf O Hf O Hf O O Hf O Hf O O Hf O O O O O O O Hf Hf O Ho O O O O Ge O O Ho O O Ho O Ge Ho Ge Ge O O O O", "tags": "1010110000001111001011010011000100110011101000010101110010110100101101102112222212121122122122212121111111122221112221122112111222121212212112111111111111111111111111", "positions_angstrom": [[8.75, 7.56, 10.716], [6.463, 9.793, 5.17], [7.714, 5.638, 12.26], [7.145, 3.904, 5.551], [4.871, 5.436, 12.199], [9.126, 0.933, 8.846], [5.062, 9.721, 6.008], [4.737, 3.018, 6.094], [2.286, 0.317, 6.088], [1.471, 7.931, 7.357], [6.609, 5.971, 8.443], [3.157, 4.156, 7.824], [1.433, 7.942, 10.613], [8.212, 6.022, 10.784], [1.305, 8.011, 9.002], [4.0, 4.303, 15.173], [5.326, 6.929, 8.069], [5.747, 4.28, 6.286], [10.202, 0.346, 13.238], [3.699, 2.698, 7.284], [8.33, 9.137, 10.618], [2.531, 4.061, 12.339], [3.79, 0.089, 5.452], [3.826, 4.401, 11.433], [8.681, 3.822, 6.119], [6.807, 9.943, 8.437], [9.337, 10.072, 9.725], [2.916, 8.47, 11.132], [4.597, 8.189, 5.898], [6.177, 4.528, 7.837], [0.676, 4.201, 8.463], [3.871, 1.959, 9.997], [8.748, 3.639, 7.739], [8.982, 10.395, 5.231], [1.109, 6.465, 11.205], [6.793, 5.95, 10.005], [1.889, 9.407, 6.799], [8.011, 6.479, 7.722], [9.629, 2.268, 9.661], [7.501, 0.936, 8.632], [2.195, 4.067, 9.105], [4.516, 2.015, 8.503], [1.171, 3.657, 15.447], [9.978, 0.842, 7.447], [9.97, 1.032, 5.831], [5.452, 10.163, 7.547], [8.366, 7.775, 5.408], [10.314, 4.422, 12.809], [2.732, 6.909, 7.104], [0.434, 8.994, 11.381], [0.962, 0.732, 5.224], [2.342, 2.566, 9.782], [4.597, 3.036, 11.0], [0.822, 9.75, 12.767], [9.45, 2.54, 5.472], [2.49, 1.681, 6.961], [4.463, 9.446, 12.909], [7.912, 9.303, 5.749], [3.47, 9.93, 11.782], [6.865, 9.157, 9.838], [9.066, 6.73, 6.463], [6.326, 5.612, 13.082], [4.341, 6.862, 6.759], [4.889, 5.607, 5.854], [8.52, 10.688, 13.369], [9.337, 5.275, 5.781], [9.687, 3.782, 9.039], [6.038, 2.96, 16.528], [0.046, 7.358, 6.793], [3.062, 5.055, 10.112], [9.196, 4.925, 10.088], [7.828, 9.237, 7.383], [9.786, 9.946, 22.132], [1.839, 6.65, 19.446], [6.132, 10.129, 16.424], [0.398, 1.196, 21.853], [7.117, 8.195, 23.223], [5.966, 2.946, 23.662], [4.526, 2.944, 22.143], [3.158, 9.937, 23.605], [6.944, 8.086, 17.857], [0.714, 6.446, 23.668], [2.017, 6.127, 13.836], [5.966, 6.449, 23.662], [4.344, 2.98, 19.97], [1.79, 3.087, 19.651], [7.118, 4.696, 23.228], [3.156, 6.44, 23.616], [1.834, 9.778, 19.127], [0.399, 4.694, 21.856], [9.783, 2.946, 22.135], [3.091, 8.269, 19.598], [3.12, 1.194, 21.658], [5.646, 4.694, 21.847], [3.157, 2.936, 23.621], [4.316, 6.373, 20.017], [9.784, 6.446, 22.131], [9.795, 8.169, 18.116], [0.714, 2.943, 23.672], [6.591, 4.169, 18.841], [9.59, 10.004, 19.983], [4.449, 8.147, 18.158], [6.264, 5.884, 16.472], [5.616, 9.91, 18.286], [0.293, 6.393, 18.206], [4.316, 4.598, 17.977], [10.617, 10.142, 18.008], [5.647, 8.192, 21.837], [4.529, 6.442, 22.142], [3.124, 8.182, 21.657], [8.405, 2.95, 23.6], [8.262, 8.17, 19.482], [0.939, 6.919, 16.317], [8.846, 0.6, 17.738], [1.866, 8.191, 23.242], [1.864, 4.691, 23.248], [8.374, 4.696, 21.644], [1.108, 1.43, 17.904], [2.74, 1.311, 19.4], [8.374, 1.2, 21.643], [7.114, 1.196, 23.226], [9.615, 6.406, 19.989], [0.394, 3.207, 17.218], [8.405, 9.946, 23.593], [2.934, 4.694, 19.48], [9.143, 2.857, 19.928], [8.172, 1.05, 19.578], [3.121, 4.684, 21.664], [0.715, 9.944, 23.67], [4.531, 9.942, 22.134], [4.069, 1.497, 17.963], [1.866, 1.192, 23.244], [6.472, 1.494, 18.612], [0.402, 8.196, 21.848], [8.332, 4.697, 19.559], [5.966, 9.946, 23.656], [8.406, 6.45, 23.595], [7.138, 6.456, 19.728], [8.376, 8.194, 21.641], [4.232, 10.035, 19.988], [9.39, 2.598, 16.057], [5.644, 1.196, 21.841], [2.494, 5.45, 15.732], [5.664, 6.349, 18.376], [1.717, 4.866, 17.672], [10.186, 2.726, 14.051], [2.147, 10.622, 12.478], [6.034, 7.026, 13.816], [9.619, 4.748, 17.957], [8.052, 9.943, 14.698], [0.112, 8.158, 15.343], [8.094, 9.851, 12.05], [6.525, 4.391, 14.12], [3.861, 7.483, 13.602], [0.383, 9.681, 16.138], [7.03, 9.796, 19.747], [7.539, 1.298, 15.998], [9.047, 7.493, 15.162], [5.645, 4.443, 15.648], [7.062, 8.134, 15.572], [5.315, 2.91, 18.31], [1.245, 5.287, 12.525], [8.173, 1.73, 13.694], [3.94, 0.469, 10.614], [3.671, 7.021, 15.616], [1.051, 8.579, 13.863]]}, "notes_on_the_results": {"known_limit": "Where our DFT code holds a lanthanide's 4f shell in the core, it uses pslibrary's PAW files with an added f projector. That projector was set by agreement with VASP, so a repeat in VASP isn't wholly independent. "}, "run_times": ["melt and quench of 2 cells with the learned potential PET-MAD, 64 runs (166 atoms): 2,345 to 5,804 s each on 4 vCPUs (AMD EPYC, Intel Xeon).", "r²SCAN relaxation in our DFT code, 127 runs (166 atoms): 104 to 1,293 s each on 16 vCPUs (AMD EPYC, Intel Xeon).", "HSE06 single point in our DFT code, 4 runs (166 atoms): 643 to 992 s each on 16 vCPUs (AMD EPYC)."]}